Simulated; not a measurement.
{"formula": "CaFeOSe", "space_group": "Cmc2_1", "property": "surface energy and band edges", "of": {"face": "(1 3 0)", "termination": "O, with Fe at 0.28 Å beneath it as cut"}, "method": {"name": "r²SCAN on a slab, with HSE06 for the band edges that are marked so", "program": "dft", "known_error": "Magnets with a gap are untested, and on ten faces of other crystals ionisation energies were on average 0.8 eV too low in r²SCAN and 0.4 eV off in HSE06, and up to 1.7 and 1.1 too low."}, "notes": ["The slab was started in the crystal's magnetic order, and no other was tried at the face.", "The band edges are the crystal's own, and leave out the face's states in the gap.", "The moments are sizes, for each element's outermost atoms, however deep those lie. Each is within a sphere whose radius is about 0.4 of its atom's shortest bond, so a change in that bond at the face changes the value by that alone.", "The cut breaks 3.9 Ca–O (2.32 Å), 3.9 Ca–Se (3.04 Å) and 3.9 Fe–Se (2.57 Å) bonds per nm², for the two new faces together.", "The slab's atoms weren't shaken in DFT, so any distortion that orders the orbitals at the face may have been missed. In our tests with a U on six faces whose ions have a choice of orbitals, shaking lowered two surface energies, by 12 and 23%.", "The slab is bare and stoichiometric. A learned potential (PET-OMat) chose its cut and starting positions, from which r²SCAN relaxed it, with its middle held. A reconstruction may have been missed.", "The remaining notes are on the crystal's structure and ground state.", "r²SCAN can choose the wrong magnetic order, or give one to a crystal that really has none.", "r²SCAN puts the magnetic metals Cr, Fe and Co too low in energy beside many of their compounds, so this crystal's energy above the hull may be too high."], "caution": "The crystal's structure or ground state is in some doubt; see the notes after the results.", "structure": {"cell": {"a": 3.907, "b": 13.053, "c": 5.897}, "sites": [["Ca", "4a", 0, 0.168, 0], ["Fe", "4a", 0, 0.4571, 0.1395], ["O", "4a", 0, 0.4253, 0.4539], ["Se", "4a", 0, 0.1532, 0.4969]], "relaxed_in": "r²SCAN", "starting_structure": "a calculated one from the Open Quantum Materials Database", "slab": {"atoms": 48, "thickness_A": 17.4, "surface_cell": {"a": 5.9, "b": 8.77, "gamma": 90.0}}}, "values": {"surface_energy_J_per_m2": 0.47, "ionisation_energy_eV": 4.02, "electron_affinity_eV": 2.68, "ionisation_energy_hse06_eV": 5.24, "electron_affinity_hse06_eV": 2.21, "gap_at_face_eV": 1.06, "filled_surface_states_above_valence_top_eV": 0.27, "tensile_surface_stress_averaged_over_directions_N_per_m": 0.4, "outer_atoms_move_out_from_slab_middle_A": {"O": -0.38}, "moment_within_spheres_of_topmost_atoms_μB": {"Fe": 3.03}, "their_moment_within_spheres_in_the_crystal_μB": {"Fe": 3.03}}, "ground_state": {"method": "r²SCAN", "program": "dft", "energy_above_hull_meV_per_atom": 45, "magnetic_order": "antiferromagnetic"}, "notes_on_the_results": {"notes": ["The remaining notes are on the crystal's structure and ground state.", "Without a U, the gap in r²SCAN of a compound with moments on an open d shell can be several times too narrow."]}, "run_times": {"this_property": ["The learned potential PET-OMat, first guess at the structure, which DFT may not use (8 atoms): 15 s on 4 vCPUs (AMD EPYC).", "The learned potential PET-OMat, screening and relaxations of candidate slabs, 3 runs (at most 96 atoms): from 28 s (1 face) to 3.1 min (13 faces) on 16 vCPUs (AMD EPYC), summing to 4.4 min.", "r²SCAN relaxation in a fixed cell, 6 runs (spin-polarised, cell with vacuum): from 21 s (16 atoms, 15 k-points, 6 steps) to 86 s (40 atoms, 9 k-points, 5 steps) on 16 vCPUs (AMD EPYC), summing to 5.9 min.", "r²SCAN single point, 9 runs (spin-polarised, cell with vacuum): from 15 s (24 atoms, 6 k-points) to 94 s (48 atoms, 12 k-points) on 16 vCPUs (AMD EPYC), summing to 7.2 min.", "r²SCAN single point, 4 runs (spin-polarised): from 16 s (8 atoms, 108 k-points) to 53 s (8 atoms, 240 k-points) on 4 vCPUs (AMD EPYC), summing to 2.2 min.", "r²SCAN single point with band energies, 3 runs (spin-polarised, cell with vacuum): from 89 s (24 atoms, 40 k-points, bands at 33 k-points) to 4.0 min (48 atoms, 12 k-points, bands at 29 k-points) on 16 vCPUs (AMD EPYC), summing to 7.8 min.", "r²SCAN single point with band energies (8 atoms, 48 k-points, bands at 1 k-point, spin-polarised): 15 s on 4 vCPUs (AMD EPYC).", "HSE06 single point with band energies (8 atoms, 48 k-points, bands at 1 k-point, spin-polarised): 52 s on 16 vCPUs (Intel Xeon).", "HSE06 single point, 3 runs (spin-polarised, cell with vacuum): from 79 s (16 atoms, 15 k-points) to 2.6 min (32 atoms, 6 k-points) on 16 vCPUs (AMD EPYC), summing to 5.5 min.", "Together these used 8.6 vCPU-hours.", "These runs were for 3 cuts of its faces together."]}}